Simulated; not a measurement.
{"formula": "Ti3Ta4Nb4", "space_group": "C2/m", "property": "optical response and colour of a metal", "method": {"name": "r²SCAN", "program": "dft", "known_error": "In our tests on 21 metals, its reflectance near 633 nm missed the measured one by 4 percentage points in the median, but by 19 to 28 in copper, TiN and AuAl₂, and in an earlier test by 38 in VN."}, "notes": ["The spectrum is that of independent particles, without local fields or spin–orbit coupling. The free electrons' damping isn't calculated, but taken as 0.1 eV. The transitions between bands are smeared by 0.1 eV, and their lifetimes, which would smooth peaks and dips, are left out.", "A reflectance is a flat surface's at normal incidence, and the colour is that of its mirror reflection in daylight. They and ε are means over polarisations. The film is free-standing and has that mean ε, and the sunlight is AM1.5G. The sphere is far smaller than the wavelength, and a value for a range is a mean over photon energy. The dip is the lowest clear local minimum from 390 to 750 nm, and its place is only rough.", "The lowest plasmon is taken as the first energy at which ε₁ rises through zero with an ε₂ under 2, or under 5 if that zero is sharp. The strongest peak of energy loss can lie far higher. Over 8 eV ε₁ often grazes zero, so the plasmon can be many eV wide, and another zero could have counted. Its energy hasn't been tested against measurement."], "values": {"unscreened_plasma_energy_of_free_electrons_eV": 4.69, "least_unscreened_plasma_energy_over_polarisations_eV": 4.12, "polarisation_of_plasmon_and_onset": "in the direction in which the crystal conducts best", "lowest_plasmon_eV": 10.08, "interband_onset_eV": null, "reflectance_percent": {"450 nm": 49, "550 nm": 46, "633 nm": 56, "650 nm": 60}, "permittivity_at_633_nm": {"ε1": -5.3, "ε2": 12}, "dip_in_reflectance": {"wavelength_nm": 540, "reflectance_percent": 46}, "interband_ε2": {"0.5 eV": 139, "0.75 eV": 76, "1 eV": 44, "1.25 eV": 26, "1.5 eV": 17, "2 eV": 12, "3 eV": 17, "5 eV": 16}, "plasmonic_quality_−ε1/ε2_at_633_nm": 0.45, "colour_CIELAB": {"L*": 75, "a*": 6, "b*": -1, "C*": 6}, "sunlight_absorbed_by_an_opaque_piece_percent": 33, "daylight_through_a_10_nm_film_percent": 32, "width_of_hyperbolic_range_eV": 0.0, "absorption_of_a_small_sphere_in_water_um2_per_um3": {"400 to 700 nm": 16, "700 to 1350 nm": 3.6}, "mean_interband_ε2_from_800_to_2500_nm": 53}, "structure": {"cell": {"a": 29.55, "b": 4.647, "c": 2.853, "beta": 93.62}, "sites": [["Ti", "2a", 0, 0, 0], ["Ti", "4i", 0.364, 0, 0.8769], ["Ta", "4i", 0.0909, 0, 0.6855], ["Ta", "4i", 0.2729, 0, 0.2068], ["Nb", "4i", 0.1816, 0, 0.4646], ["Nb", "4i", 0.4552, 0, 0.6114]], "relaxed_in": "r²SCAN", "starting_structure": "a calculated one from the Alexandria database"}, "ground_state": {"method": "r²SCAN", "program": "dft", "energy_above_hull_meV_per_atom": 31, "magnetic_order": "none"}, "notes_on_the_results": {"notes": ["The free electrons' plasma energy is 4.69 eV (5.4 nearly perpendicular to the ab plane, 4.5 along b and 4.1 at 3° from a). The plasmon is given for light polarised in the direction in which the crystal conducts best. That polarisation's ε₁ first rises through zero at 2.21 eV, but with an ε₂ of 12 that is too damped to count as a plasmon. The lowest zero that is sharp, or has little loss, is the plasmon at 10.08 eV.", "Up to 8 eV, the mean ε₂ of the transitions between bands has a local peak of 18 at 4.6 eV. For light polarised in the direction in which the crystal conducts best, the ε₂ of the transitions between bands is already over 1 at 0.3 eV, the lowest energy that is looked at, so no onset is given. A clear window, in which it stays under 1 just above the plasmon, is looked for only where the plasmon lies under 5 eV.", "Between 0.5 and 5 eV, a small sphere of it in water absorbs with its most prominent peak at 2.05 eV, where its cross-section for each volume is 18 μm² per μm³ and ε is −2.9 + 11i for the polarisation that absorbs most. By 5 eV that cross-section has risen further, to 32. The sphere's plasmon needs ε₁ near −3.5 and a small ε₂.", "From 4.22 eV to 4.48 eV, ε₁ is negative for one polarisation and positive for another, and that is the widest of several such stretches. But to count as hyperbolic it has to be larger in size than ε₂ in both, and no such range is 0.05 eV wide. Within that stretch it comes nearest at 4.43 eV, where ε is −0.58 + 17i at 39° from a and 0.60 + 18i along b."]}, "run_times": {"this_property": ["r²SCAN single point with independent-particle optics (11 atoms, 320 k-points, 160-point k-mesh for the optics, 186 bands, k·p interpolation between the k-points): 81 s on 16 vCPUs (AMD EPYC)."]}}